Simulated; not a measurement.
{"guest": "O", "face": "ε-TaN(10-11)", "about": "O on the face and between the atoms under it. That bears on whether it gathers at the face of a growing film of TaN, or is buried in it. The face was cut from the crystal with a = 5.21, c = 2.91 Å, with N outermost.", "coverage": "4 O atoms in the cell, or 4.8 on each nm². One goes under the face while the others stay on their sites.", "method": "Plane-wave PAW DFT in VASP 6.6.1, with its usual datasets at 450 eV. rev-vdW-DF2 made the structures, from the proposals of the learned potential PET-MAD. RPBE, BEEF-vdW and r²SCAN+rVV10 are single points on those, with all lengths scaled to each one's own lattice. The face is an ideal one, in a small cell with no other defect, and energies are electronic unless they say otherwise. The slab is Ta45N45, 11.6 Å thick with its lowest 33 atoms held, in a cell of 0.84 nm² by 25.2 Å. Its k-mesh is 2×2 shifted for structures and 4×4 shifted for energies, which are extrapolated from a Gaussian smearing of 0.2 eV, and have a dipole correction. The slab's runs have no spin, and each state was tested for a magnet from one start in rev-vdW-DF2. Against rev-vdW-DF2's, lengths are +0.8% in RPBE, +0.4% in BEEF-vdW, -0.2% in r²SCAN+rVV10. A depth is measured from the surface that a ball of radius 4 Å traces as it rolls over the film's nuclei. An atom is on the face where that is negative, shallow down to 2.15 Å, and deep from there to 4.3 Å.", "search": "PET-MAD relaxed 64 layers on the lone atom's sites, and DFT 3 of them. The layer is the lowest whose atoms all stay apart and on the face. The atom that goes under is PET-MAD's most weakly bound, among those whose removal moves no other by over 0.9 Å, if there are any. PET-MAD relaxed 411 starts of that atom, on the face and under it, and found 46 minima that leave the other atoms on their sites. DFT relaxed the lowest few of each zone. A zone's state is the lowest that ended there. Any structure in which whole planes of the film had slid was set aside, even if lower, since these values are for the unfaulted film. PET-MAD then tried 96 bands between near minima, and 48 pushes of the atom. A top is the highest saddle that DFT converged on the lowest route that was found between two states, and was followed down on both sides. A route may begin at any site on the face whose depth is less than −0.8 Å, since moves along the face are taken to be easier. A lower state or route may exist, and a hop this near the face needn't have the bulk's barrier.", "known_errors": ["Our check against measurements, mostly quoted ones, had only lone atoms in pure metals, with no halogen and only two on a lattice site. It added the interstitials' zero-point energies. For the deepest H's energy against the enthalpy of solution in the bulk, in 14 cases (H), rev-vdW-DF2 was off by a mean 0.11 eV (24% of their mean size), and by 21% in the changes between them, which met our mark. The first figure is 42% in RPBE, 52% in BEEF-vdW and 23% in r²SCAN+rVV10. For the face's state against the deepest, beside the enthalpy of segregation, in 15 cases (C, S, Si and H), rev-vdW-DF2 was off by a mean 0.29 eV (23% of their mean size), and by 56% in the changes between them, which missed our mark. The first figure is 25% in RPBE, 25% in BEEF-vdW and 30% in r²SCAN+rVV10. Those on a lattice site were off by 0.70 eV (50%) and 0.75 eV (79%), against measurements that we had marked beforehand as weak.", "For the barriers against measured ones, most of which are of diffusion in the bulk and were set beside the inner hop's, in 15 cases (C, H, N and O), rev-vdW-DF2 was off by a mean 0.24 eV (18% of their mean size), and by 34% in the changes between them, which missed our mark. The first figure is 17% in RPBE, 19% in BEEF-vdW and 19% in r²SCAN+rVV10.", "In random samples, the differences between a case's states and tops moved by a mean 0.01 eV (1% of their mean size) and at most 0.10 eV, in 174 cases, with two more k-points each way in rev-vdW-DF2. Lone atoms' formation energies then moved by a mean 0.01 eV (1% of their mean size) and at most 0.14 eV, in 171 cases. The Bader charges' grid wasn't tested.", "Our DFT code, a second code with its own datasets, differed on the energies between states and tops by a mean 0.02 eV (1% of their mean size) and at most 0.14 eV, in 122 cases, and in r²SCAN+rVV10 by a mean 0.02 eV (1% of their mean size) and at most 0.15 eV, in 122 cases. It didn't repeat the formation energies.", "On lattice sites, a larger slab moved those differences in rev-vdW-DF2 by a mean 0.11 eV (13% of their mean size) and at most 0.53 eV, in 18 cases, and the formation energies by a mean 0.09 eV (5% of their mean size) and at most 0.59 eV, in 20 cases.", "Between the atoms, a larger slab moved those differences in rev-vdW-DF2 by a mean 0.08 eV (4% of their mean size) and at most 0.37 eV, in 9 cases, and the formation energies by a mean 0.05 eV (4% of their mean size) and at most 0.20 eV, in 9 cases.", "With three times the starts, on the same potential, 1 of 119 states and 1 of 15 tops were new or over 0.05 eV lower."], "states": {"on the face": {"mean_formation_energy_eV": {"from": "H2O less H2, in the gas", "rev-vdW-DF2": -1.97, "RPBE": -1.59, "BEEF-vdW": -1.89, "r²SCAN+rVV10": -2.08, "range": "0.49 eV, 26% of their mean size", "signs": "agree"}, "in_rev-vdW-DF2": {"depth_Å": -1.27, "height_over_the_clean_face's_outermost_atoms_Å": 0.15, "nearest_neighbours_Å": {"Ta": [2.03, 2.06, 2.23], "O": [2.42], "N": [2.43]}, "nearest_other_guest_Å": 2.42, "bader_charge_e": -1.12, "largest_move_of_a_film_atom_Å": 0.2, "strain_energy_of_the_film_without_its_guests_on_the_structures_mesh_eV": 0.9, "wavenumbers_cm-1": "337 519 546", "it_and_its_neighbours_Å": "O 0.00 0.00 0.15; Ta 1.81 -0.68 -0.46; Ta -1.48 -1.01 -0.86; Ta 0.43 1.84 -1.03; O -0.80 2.27 0.48; N 0.20 -2.16 -0.94; O 3.46 -1.12 0.43; O -1.72 -4.12 0.44"}}, "shallow": {"energy_over_that_on_the_face_eV": {"rev-vdW-DF2": 1.53, "RPBE": 1.73, "BEEF-vdW": 1.65, "r²SCAN+rVV10": 1.61, "range": "0.20 eV, 12% of their mean size", "signs": "agree"}, "in_rev-vdW-DF2": {"depth_Å": 1.72, "height_over_the_clean_face's_outermost_atoms_Å": -2.69, "nearest_neighbours_Å": {"Ta": [2.0, 2.03, 2.03, 2.05], "N": [2.36, 2.36, 2.37, 2.41, 2.42, 2.44]}, "nearest_other_guest_Å": 4.36, "bader_charge_e": -1.17, "largest_move_of_a_film_atom_Å": 0.14, "strain_energy_of_the_film_without_its_guests_on_the_structures_mesh_eV": 0.84, "wavenumbers_cm-1": "666 673 693", "it_and_its_neighbours_Å": "O 0.00 0.00 -2.69; Ta -0.66 0.18 -0.82; Ta -1.58 -1.10 -3.32; Ta 1.83 -0.86 -2.88; Ta 0.36 1.74 -3.71; N -0.66 2.07 -1.79; N 0.16 -2.28 -3.29; N -1.57 0.76 -4.30; N 1.13 -0.04 -4.83; N 2.02 1.29 -2.35; N 1.11 -0.90 -0.72; O 4.35 0.05 0.48; O -0.84 -2.94 0.47; O 0.03 2.98 0.49"}}, "deep": {"energy_over_that_on_the_face_eV": {"rev-vdW-DF2": 1.16, "RPBE": 1.35, "BEEF-vdW": 1.25, "r²SCAN+rVV10": 1.21, "range": "0.19 eV, 15% of their mean size", "signs": "agree"}, "in_rev-vdW-DF2": {"depth_Å": 2.88, "height_over_the_clean_face's_outermost_atoms_Å": -3.88, "nearest_neighbours_Å": {"Ta": [2.04, 2.04, 2.05, 2.05], "N": [2.38, 2.39, 2.39, 2.4, 2.42, 2.43]}, "nearest_other_guest_Å": 4.53, "bader_charge_e": -1.18, "largest_move_of_a_film_atom_Å": 0.14, "strain_energy_of_the_film_without_its_guests_on_the_structures_mesh_eV": 0.92, "wavenumbers_cm-1": "638 666 685", "it_and_its_neighbours_Å": "O 0.00 0.00 -3.88; Ta 0.49 1.87 -3.25; Ta 1.48 -1.39 -3.68; Ta -0.46 0.51 -5.81; Ta -1.49 -0.95 -2.83; N -2.18 -0.14 -4.82; N -1.28 1.22 -2.27; N 2.21 0.67 -3.25; N 1.27 -0.66 -5.80; N -0.44 -2.35 -4.24; N 0.46 -1.09 -1.76; O 1.17 -0.02 0.49; O -4.06 -3.02 0.50; O -3.16 2.89 0.49"}}}, "barriers": {"rates": "By transition-state theory for one atom, at kT/h over the highest in free energy of the top and the two states, with no tunnelling or count of equivalent paths. Only that atom vibrates, harmonically and as in rev-vdW-DF2, with modes under 50 cm⁻¹ raised to that. At a top it has the two modes across its own motion.", "°C": [200, 300, 400], "from the face to the shallow state": {"route": "PET-MAD's route has 6 saddles, of which DFT tried the highest 1.", "inward": {"barrier_eV": {"rev-vdW-DF2": 3.26, "RPBE": 2.87, "BEEF-vdW": 3.02, "r²SCAN+rVV10": 3.33, "range": "0.46 eV, 15% of their mean size"}, "rev-vdW-DF2_zero_point_change_to_the_top_eV": -0.02, "rev-vdW-DF2_prefactor_at_300_°C_per_s": "6.8e+12", "log10_rate_constant_per_s": {"rev-vdW-DF2": [-21.7, -15.7, -11.4], "RPBE": [-17.6, -12.3, -8.5], "BEEF-vdW": [-19.1, -13.5, -9.6], "r²SCAN+rVV10": [-22.4, -16.2, -11.9], "range": [4.8, 3.9, 3.4]}}, "outward": {"no_single_barrier_or_rate": "On PET-MAD the route passes a minimum 0.8 eV under this state, at a depth of 0.6 Å, from which it has to climb 2.1 eV. If it is that deep, it would hold the atom, and the top's height wouldn't give the time that this way takes.", "top_over_this_state_eV": {"rev-vdW-DF2": 1.73, "RPBE": 1.15, "BEEF-vdW": 1.37, "r²SCAN+rVV10": 1.72, "range": "0.58 eV, 39% of their mean size"}}, "top_in_rev-vdW-DF2": {"depth_Å": -0.88, "height_over_the_clean_face's_outermost_atoms_Å": 0.1, "nearest_neighbours_Å": {"Ta": [1.97, 2.06], "N": [2.34]}, "nearest_other_guest_Å": 2.79, "bader_charge_e": -1.08, "largest_move_of_a_film_atom_Å": 1.96, "strain_energy_of_the_film_without_its_guests_on_the_structures_mesh_eV": 3.59, "wavenumbers_cm-1": "468 609", "it_and_its_neighbours_Å": "O 0.00 0.00 0.10; Ta 0.46 1.85 -0.41; Ta 1.17 -1.41 -0.84; N -0.37 -2.31 0.09; O 2.22 1.66 0.42; O -3.07 -1.45 0.46; O -3.67 3.38 0.84"}, "minima_on_its_two_sides_in_rev-vdW-DF2": {"outer": {"is": "with a further guest on another site", "depth_Å": -1.51, "eV_against_the_top_on_the_structures_mesh": -2.85}, "inner": {"is": "with one of the film's atoms moved by over 1.5 Å", "depth_Å": 0.54, "eV_against_the_top_on_the_structures_mesh": -1.61}}}, "from the shallow state to the deep state": {"route": "PET-MAD's route has 5 saddles, of which DFT tried the highest 2. DFT tried the tops of 2 routes.", "inward": {"barrier_eV": {"rev-vdW-DF2": 2.77, "RPBE": 2.6, "BEEF-vdW": 2.59, "r²SCAN+rVV10": 2.87, "range": "0.28 eV, 10% of their mean size"}, "rev-vdW-DF2_zero_point_change_to_the_top_eV": -0.04, "rev-vdW-DF2_prefactor_at_300_°C_per_s": "9.5e+12", "log10_rate_constant_per_s": {"rev-vdW-DF2": [-16.2, -11.0, -7.4], "RPBE": [-14.3, -9.5, -6.1], "BEEF-vdW": [-14.3, -9.5, -6.1], "r²SCAN+rVV10": [-17.2, -11.9, -8.1], "range": [2.9, 2.4, 2.0]}}, "outward": {"barrier_eV": {"rev-vdW-DF2": 3.14, "RPBE": 2.98, "BEEF-vdW": 2.99, "r²SCAN+rVV10": 3.26, "range": "0.28 eV, 9% of their mean size"}, "rev-vdW-DF2_zero_point_change_to_the_top_eV": -0.04, "rev-vdW-DF2_prefactor_at_300_°C_per_s": "9.3e+12", "log10_rate_constant_per_s": {"rev-vdW-DF2": [-20.2, -14.4, -10.3], "RPBE": [-18.4, -12.9, -9.0], "BEEF-vdW": [-18.5, -13.0, -9.1], "r²SCAN+rVV10": [-21.5, -15.4, -11.2], "range": [3.1, 2.5, 2.2]}}, "top_in_rev-vdW-DF2": {"depth_Å": 2.23, "height_over_the_clean_face's_outermost_atoms_Å": -3.21, "nearest_neighbours_Å": {"Ta": [1.98, 1.98, 2.09], "N": [2.3, 2.34]}, "nearest_other_guest_Å": 3.34, "bader_charge_e": -1.19, "largest_move_of_a_film_atom_Å": 1.93, "strain_energy_of_the_film_without_its_guests_on_the_structures_mesh_eV": 4.66, "wavenumbers_cm-1": "655 754", "it_and_its_neighbours_Å": "O 0.00 0.00 -3.21; Ta -1.81 -0.67 -2.80; Ta 1.47 -1.21 -3.76; Ta 0.40 2.05 -3.22; N -1.44 1.51 -2.25; N 2.17 0.89 -3.28; O -3.22 3.10 0.50; O 0.76 -0.84 -0.07; O -4.13 -2.70 0.51"}, "minima_on_its_two_sides_in_rev-vdW-DF2": {"outer": {"is": "with one of the film's atoms moved by over 1.5 Å", "depth_Å": 0.87, "eV_against_the_top_on_the_structures_mesh": -2.02}, "inner": {"is": "with one of the film's atoms moved by over 1.5 Å", "depth_Å": 2.93, "eV_against_the_top_on_the_structures_mesh": -0.79}}}}, "doubts": ["Some of these results are doubtful; see the notes after them."], "notes_on_the_results": {"doubts": ["The shallow state isn't the lowest that was found. A structure with a further guest on another site lies 0.47 eV lower, in rev-vdW-DF2 on the structures' mesh, and such structures weren't sought for themselves."]}, "run_times": ["rev-vdW-DF2 single points on a crystal at several volumes in VASP (6 atoms): 472 s on 16 vCPUs (AMD EPYC).", "RPBE single points on a crystal at several volumes in VASP (6 atoms): 100 s on 16 vCPUs (AMD EPYC).", "BEEF-vdW single points on a crystal at several volumes in VASP (6 atoms): 478 s on 16 vCPUs (AMD EPYC).", "r²SCAN+rVV10 single points on a crystal at several volumes in VASP (6 atoms): 345 s on 16 vCPUs (Intel Xeon).", "a search with the learned potential PET-MAD, 9 runs (90 to 94 atoms): 24 to 11,150 s each on 16 vCPUs (AMD EPYC, Intel Xeon).", "rev-vdW-DF2 relaxation of a slab in VASP, with the learned potential PET-MAD choosing the steps, 20 runs (90 to 94 atoms): 665 to 2,111 s each on 16 vCPUs (AMD EPYC, Intel Xeon).", "rev-vdW-DF2 single point on a slab in VASP, with Bader's charges by critic2, 9 runs (90 to 94 atoms): 1,118 to 1,434 s each on 16 vCPUs (AMD EPYC, Intel Xeon).", "RPBE, BEEF-vdW and r²SCAN+rVV10 single points on a slab in VASP, 6 runs (90 to 94 atoms): 4,011 to 5,368 s each on 16 vCPUs (AMD EPYC, Intel Xeon).", "rev-vdW-DF2 test for spin in VASP (90 atoms): 1,275 s on 16 vCPUs (Intel Xeon).", "rev-vdW-DF2 test for spin, force constants of a guest, and single point without it in VASP, 5 runs (94 atoms): 1,715 to 4,472 s each on 16 vCPUs (AMD EPYC, Intel Xeon).", "rev-vdW-DF2 search for a saddle in VASP, with the learned potential PET-MAD choosing the steps, 4 runs (94 atoms): 1,739 to 2,164 s each on 16 vCPUs (AMD EPYC, Intel Xeon).", "rev-vdW-DF2 relaxations from a saddle's two sides in VASP, with the learned potential PET-MAD choosing the steps, 2 runs (94 atoms): 3,761 to 5,467 s each on 16 vCPUs (AMD EPYC).", "rev-vdW-DF2 band between two minima in VASP, with the learned potential PET-MAD choosing the steps (94 atoms): 14,513 s on 32 vCPUs (AMD EPYC).", "rev-vdW-DF2 relaxation of a molecule, and its single points in four functionals, in VASP, 2 runs (2 to 3 atoms): 132 to 209 s each on 16 vCPUs (AMD EPYC)."]}